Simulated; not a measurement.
{"formula": "CuNb2O6", "space_group": "Pbcn", "property": "core-level shift in X-ray photoemission", "of": {"line": "Cu 2p", "reference": "copper, in space group 225"}, "method": {"name": "r²SCAN without spin–orbit coupling, with a core electron lifted to the lowest empty level on one atom in a supercell of 144 atoms, and the valence electrons relaxed (ΔSCF). Our own script subtracts the reference crystal's result", "program": "VASP 6.6.1, with our DFT code and pydefect 0.10.1 for a charged supercell's images", "known_error": "Our only tests on magnets were ten lines of Fe, Co, Ni, NiO, Co₃Sn₂S₂, CuBi₂O₄ and VN (to which r²SCAN gives moments), of which divalent Cu's lay 1.9 eV below the measured one with the electron lifted as here, and the others from 0.7 below to 0.4 above, while in ionic oxides without moments most lines were about 1 eV too high."}, "notes": ["Counted from the valence band's top, as the known error's measurements of such crystals are too, a shift tells as much of that top as of the atom's charge. Counted from the Fermi level, as most spectra are, the line would lie higher by up to that top's real distance from the conduction band. The top is r²SCAN's, whose error differs between kinds of state, so a small shift between two crystals with unlike tops may be the functional's.", "A positive shift is a higher binding energy than the reference's. The initial-state part is from the level's depth in the ground state, and the screening part is positive where the hole is screened less well than in the reference. Satellites, vibrations and surfaces are left out.", "The reference was calculated at its measured structure.", "The remaining notes are on the crystal's structure and ground state.", "r²SCAN can choose the wrong magnetic order, or give one to a crystal that really has none."], "caution": "Some of these results are doubtful; see the notes after them.", "structure": {"cell": {"a": 14.132, "b": 5.605, "c": 5.138}, "sites": [["Cu", "4c", 0, 0.1693, 0.25], ["Nb", "8d", 0.1594, 0.3152, 0.7106], ["O", "8d", 0.0843, 0.0901, 0.8448], ["O", "8d", 0.0919, 0.399, 0.3917], ["O", "8d", 0.2408, 0.3688, 0.0366]], "relaxed_in": "r²SCAN", "starting_structure": "a measured one from the Crystallography Open Database"}, "values": {"binding_energy_from_the_valence_band_top_eV": 930.64, "binding_energy_shift_eV": -2.06, "initial_state_part_eV": -0.8, "screening_part_eV": -1.26, "counted_from": "the valence band's top", "reference_counted_from": "the Fermi level"}, "ground_state": {"method": "r²SCAN", "program": "our DFT code", "energy_above_hull_meV_per_atom": 6, "magnetic_order": "antiferromagnetic"}, "notes_on_the_results": {"notes": ["Divalent Cu's line probably comes out about 2 eV too low, so even the shift's sign may be wrong.", "The spins were started in the crystal's antiferromagnetic order. The reference, copper, is calculated with no moments allowed, so any shift includes what the moments themselves do. The calculated moment on Cu, if it is real, would split the line into a multiplet. That is left out, since the level is averaged over both spins, so a spectrum's tallest peak may lie elsewhere. The hole changes its atom's valence moment from 0.7 to 0.0 μB. A real line then has satellites, and this is the energy of its best screened part.", "In r²SCAN, whose gaps are usually too narrow, the hole pulls an empty level down to the valence band, and electrons fall into it. That makes the energy less sure than usual. With the core electron taken out, the supercell's charge then spreads through that band, and a point charge's correction for its periodic images doesn't apply. So the energy is a neutral supercell's, in which the core electron stays, and which has no such correction. That stands for photoemission with the lowered level filled, since taking an electron from the valence band's top, far from the hole, costs nothing on this scale. If a real hole pulls such a level down too, its line has satellites, and this is the energy of its best screened part.", "The level's depth is from the crystal's own cell, and the screening part from two runs of the supercell with the same settings, with the hole and without. There the hole's atom is a species of its own, and the others may have softer PAW files. The neutral supercell was run beside a charged one, and is taken since its energy is lower than that one's with the correction. Its valence band's top is placed by a further run of the crystal's own cell, with the other atoms' PAW files.", "The remaining notes are on the crystal's structure and ground state.", "Without a U, the gap in r²SCAN of a compound with moments on an open d shell can be several times too narrow."]}, "run_times": {"this_property": ["Our DFT code, PBEsol+U DFPT permittivity and Born charges with their ground state (36 atoms, 50 k-points, 72-point k-mesh for the field's response in a reduced basis, spin-polarised): 13 min on 16 vCPUs (AMD EPYC).", "pydefect, image-charge correction: 2 s on 4 vCPUs (AMD EPYC).", "Its runs, timed or not, include those on its reference."]}}